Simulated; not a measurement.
{"formula": "Na2CrSiO4(CO3)", "space_group": "P2_1/m", "property": "refractive index and optical absorption", "method": {"name": "r²SCAN+U by independent particles, moved to HSE06's gap, without excitons, local fields, phonons or spin–orbit coupling", "program": "dft", "known_error": "We have no test on magnets, and in our tests on 54 other crystals with direct gaps over 1.2 eV, it missed the refractive index measured below the gap by 3% on average."}, "notes": ["The onsets share the error of HSE06's gap. In our tests on 44 magnetic insulators of 3d metals, HSE06 missed the measured gap, mostly an edge of absorption, by 0.7 eV on average, and was usually too wide.", "Coordinates of k are in the reciprocal axes of the conventional cell.", "The remaining notes are on the crystal's structure and ground state.", "r²SCAN+U can choose the wrong magnetic order, or give one to a crystal that really has none."], "caution": "Some of these results are doubtful; see the notes after them.", "structure": {"cell": {"a": 5.144, "b": 6.354, "c": 8.928, "beta": 91.31}, "sites": [["Na", "4f", 0.2431, 0.0117, 0.2651], ["Cr", "2e", 0.196, 0.25, 0.8487], ["Si", "2e", 0.7002, 0.25, 0.0725], ["C", "2e", 0.2766, 0.25, 0.5811], ["O", "2e", 0.0464, 0.25, 0.6395], ["O", "2e", 0.3173, 0.25, 0.4451], ["O", "2e", 0.3876, 0.25, 0.0409], ["O", "2e", 0.4618, 0.25, 0.6845], ["O", "2e", 0.8613, 0.25, 0.9167], ["O", "4f", 0.2156, 0.5422, 0.8313]], "relaxed_in": "r²SCAN+U (U = 1 eV on Cr)", "starting_structure": "a calculated one from the Materials Project"}, "values": {"refractive_index_at_long_wavelengths": 1.81, "electronic_permittivity": 3.27, "refractive_index_at_589_nm": 1.95, "refractive_index_at_589_nm_by_polarisation": {"at 45° from a": 1.77, "at 44° from c": 1.96, "along b": 2.12}, "birefringence_at_long_wavelengths": 0.178, "birefringence_at_589_nm": 0.349, "abbe_number": null, "onset_of_direct_absorption_at_1_per_μm_eV": 2.52, "onset_above_band_gap_eV": 0.12, "onset_of_direct_absorption_at_10_per_μm_eV": 2.56, "direct_absorption_at_589_nm_per_μm": 0, "efficiency_of_an_ideal_solar_cell_0.5_μm_thick_by_direct_absorption_percent": 11.5}, "ground_state": {"method": "r²SCAN+U", "program": "dft", "energy_above_hull_meV_per_atom": 78, "magnetic_order": "ferromagnetic", "kind_of_order_is_decided_in_this_method": false}, "notes_on_the_results": {"notes": ["Every transition is moved up by 1.63 eV, which makes the least direct gap 2.52 eV, as in HSE06. The band gap in HSE06 is 2.40 eV, and without phonons nothing is absorbed between the two.", "The transition across r²SCAN+U's least direct gap, at the zone-boundary point k = (0, 0, 0.5), is weak: its Kane energy 2|p|²/m is 0.05 eV, as a mean over polarisations. No transition at that point up to 3.0 eV higher has a mean Kane energy of 1 eV. But absorption is strong just above that gap, so the transition across the least direct gap doesn't describe the edge.", "Some polarisation reaches 1 per μm at 2.52 eV, and at 2.70 eV all of them do, a spread of 0.18 eV. The first polarisation lies at 10° from a and the last at 17° from c, 84° apart.", "Up to 10 eV, the mean ε₂, smoothed by 0.1 eV, has 7 peaks, of which the lowest in energy and the most prominent are 1.7 at 2.6 eV, 2.0 at 3.0 eV, 3.1 at 6.8 eV and 3.0 at 9.7 eV.", "The mean index rises by 0.6310 from 656 to 486 nm, for an Abbe number of 1.5, which doesn't count, since the crystal absorbs at or near those wavelengths.", "Sunlight (AM1.5G) offers 7.5 mA/cm² above the band gap of 2.40 eV, of which a film 500 nm thick on a mirror, with no reflection at its front, absorbs 6.0 by direct transitions. With only the radiative loss of a perfect absorber with that gap, a film's efficiency would be 11.5%. That is as uncertain as the absorption near the edge.", "The shift exceeds the gap that it corrects, so the strength of the absorption near the edge is uncertain. Where that absorption is strong, the index is uncertain too, even at long wavelengths. In a magnet one shift for all transitions is crude, and those within an ion's own shell, which colour many such crystals, are missing.", "The remaining notes are on the crystal's structure and ground state.", "The magnetic order is undecided, since the lowest states are too close to rank with confidence.", "In our tests on oxides of tetravalent or pentavalent Cr, so narrow a gap in r²SCAN with a U was typically a quarter of HSE06's. So it may be several times too narrow, though the only one that we could set against measurement was too wide."]}, "run_times": {"this_property": ["HSE06 single point with band energies (24 atoms, 24 k-points, bands at 6 k-points, spin-polarised): 1.9 min on 16 vCPUs (Intel Xeon).", "r²SCAN+U single point with independent-particle optics (24 atoms, 192 k-points, 96-point k-mesh for the optics, 160 bands, k·p interpolation between the k-points, spin-polarised): 2.7 min on 16 vCPUs (Intel Xeon).", "r²SCAN+U single point with independent-particle optics (24 atoms, 192 k-points, 1 k-point for the optics, 41 empty bands, spin-polarised): 59 s on 16 vCPUs (Intel Xeon).", "Together these used 89 vCPU-minutes."]}}